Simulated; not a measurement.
{"formula": "Y2MgS4", "space_group": "Fd-3m", "property": "elastic stiffness", "method": {"name": "r²SCAN, from the stresses under strains of about 1% with the atoms relaxed, at 0 K", "program": "dft", "known_error": "In our tests of r²SCAN on semiconductors and insulators without moments, the bulk modulus was typically 6% from the measured one (167 crystals), and the shear modulus 4%, mostly too high (57)."}, "notes": ["The constants are the independent ones, in Voigt's notation.", "The first three moduli are a polycrystal's, as Hill's means of Reuss's and Voigt's bounds, and they give the sound speeds and the Debye temperature. The hydrostatic bulk modulus is a single crystal's, in the limit of zero pressure. The minimum conductivity is Cahill's estimate of what vibrations alone would carry in the same solid fully disordered, at high temperature, and isn't the crystal's.", "An elastically stable crystal can still have unstable vibrations.", "The remaining notes are on the crystal's structure and ground state.", "The gap in r²SCAN is typically 20 to 30% too narrow, by our tests."], "structure": {"origin_choice": 2, "cell": {"a": 11.141}, "sites": [["Y", "16c", 0, 0, 0], ["Mg", "8b", 0.375, 0.375, 0.375], ["S", "32e", 0.2456, 0.2456, 0.2456]], "relaxed_in": "r²SCAN", "starting_structure": "a calculated one from the Materials Project"}, "values": {"bulk_modulus_GPa": 66.6, "shear_modulus_GPa": 26.7, "young_modulus_GPa": 70.6, "poisson_ratio": 0.32, "elastically_stable": true, "elastic_constants_GPa": {"C11": 92.7, "C12": 53.5, "C44": 32.8}, "density_g_per_cm3": 3.17, "hydrostatic_bulk_modulus_GPa": 66.6, "bulk_modulus_bounds_GPa": [66.6, 66.6], "shear_modulus_bounds_GPa": [25.9, 27.5], "universal_anisotropy_index": 0.32, "bulk_over_shear_modulus": 2.5, "young_moduli_along_x_y_z_GPa": [53.5, 53.5, 53.5], "linear_compressibilities_along_x_y_z_per_TPa": [5.01, 5.01, 5.01], "longitudinal_sound_speed_km_per_s": 5.67, "transverse_sound_speed_km_per_s": 2.9, "mean_sound_speed_km_per_s": 3.25, "debye_temperature_K": 332, "minimum_lattice_thermal_conductivity_W_per_m_K": 0.75}, "measured": ["Measured on MgY2S4 (α, Yb3S4 type, Pnma): density 3.62 g/cm³ (low-temperature modification, direct density measurement).", "Measured on MgY2S4 (α, Yb3S4 type, Pnma): density 3.64 g/cm³ (low-temperature modification, X-ray)."], "ground_state": {"method": "r²SCAN", "program": "dft", "energy_above_hull_meV_per_atom": 11, "magnetic_order": "none"}, "run_times": {"this_property": ["r²SCAN relaxation in a fixed cell for the elastic constants, 3 runs (14 atoms, 4×4×4 k-mesh): from 6 s (2 steps) to 17 s (3 steps) on 4 vCPUs, summing to 39 s."]}}